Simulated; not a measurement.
{"material": "amorphous SiO₂/largely crystalline HfO₂ with an oxide layer of 50% Ca and 50% U", "family": "dipole layers between amorphous silica and largely crystalline hafnia", "design": {"dopant": "U", "codopant": "Ca", "share": 50}, "added_cations_1e14_per_cm2": {"Ca": 3.63, "U": 3.63}, "method": "Learned potentials made this structure. NEP89 quenched the two films, and PET-MAD relaxed them, and then, with every mass set to 25 u, melted the middle of the stack at 5000 K, held it at 3200 K for 4.5 ps, cooled it to 1400 K in 9 ps and then to 100 K, and relaxed it. r²SCAN at 500 eV (PAW, Γ point, dipole correction) then relaxed it for up to 12 steps, towards 0.12 eV/Å. Atoms tagged 0 stayed where the potentials put them, and those tagged 2 moved as one body. The undoped stacks' and crystalline oxides' values were calculated beforehand in the DFT code, with the same PAW files. A threshold shift is the vacuum step of a blank, which is the same stack with a layer of HfO₂, less this stack's.", "check_against_measurements": "This method missed its check: for six elements, differences between mean shifts were 0.32 V off, where 0.25 was allowed and predicting no change gives 0.44. That supports a large change's direction, and not its size. The other quantities are unchecked. No measured shift was compared for Ca. No measured shift was compared for U.", "limits": "There is no silicon channel, gate metal or fixed charge, and the layer was put at the interface by hand. The potentials have no explicit long-range electrostatics. PET-MAD's energies favour large dipoles more than r²SCAN's do, so it probably exaggerates differences between layers. The slab's free faces can set its gap. The melt's height is fixed by an assumed volume for each oxide, which the added thickness mostly repeats.", "note": "This is one small glass. Its step scatters from glass to glass by 0.6 to 1.2 V, depending on the layer, so only the mean of many is a prediction. A state's shares are as the DFT code divides it among the atoms, and another division would give other shares.", "zero_of_the_shifts": "The blank only adds HfO₂ to HfO₂, which should shift nothing, yet its vacuum step lies 0.26 ± 0.05 V from that of the stack with no layer, for an unknown cause. So the zero of these shifts is unsure by about that much, and those from the blank were mostly more negative than the measured ones.", "threshold_shift_of_all_cells_V": {"mean": -0.321, "standard_error": 0.074, "cells": 124, "mean_from_the_stack_with_no_layer": -0.041}, "r2SCAN": {"vacuum_step_hafnia_less_silica_eV": -0.829, "slab_gap_eV": 1.272, "highest_filled_state_shares": {"Si": 0.0, "O": 0.95, "Hf": 0.05, "U": 0.0, "Ca": 0.0}, "lowest_empty_state_shares": {"Si": 0.0, "O": 0.09, "Hf": 0.0, "U": 0.91, "Ca": 0.0}, "threshold_shift_V": -1.146, "largest_force_left_eV_per_angstrom": 0.077, "dopants": {"Ca": {"effective_coordination_number": 4.65, "oxygen_bond_angstrom": 2.362, "share_of_its_oxygens_on_Si": 0.59, "share_of_its_oxygens_on_Hf": 0.29}, "U": {"effective_coordination_number": 3.92, "oxygen_bond_angstrom": 1.958, "share_of_its_oxygens_on_Si": 0.29, "share_of_its_oxygens_on_Hf": 0.29}}, "Si_O_Si_bridges": 42, "oxygens_on_one_Si": 13, "O_O_bonds": 0}, "structure_from_the_learned_potentials": {"cell_angstrom": [10.5, 10.5, 30.0], "elements": "Si Si O O O Si O Si Si O O Si O O Si O O O O O O Si O O Si Si Si Si O O O Si O O O O Si O Si O O O O O Si O O O Si O O Si O Si O O Si O O O Si O Si O O O O O Si O Si O O O O Hf O Hf O Hf O O Hf O Hf Hf O O Hf O O O Hf O Hf O Hf O O O Hf O Hf O Hf Hf O Hf O O O O O O O O O O O O Hf O O O O Hf Hf O O Hf O O O Hf Hf Hf O Hf O O Hf O O O O O O O U U O O O O O O O U O Ca Ca O O Ca U O Ca O", "tags": "011011000100011110110110101111011001110111111100100100111010000011000100212111112222122221121212211111221112212111212121221212121222212221112211111111111111111111111111", "positions_angstrom": [[5.265, 9.789, 6.489], [7.366, 5.903, 9.516], [10.223, 4.474, 18.68], [4.364, 3.748, 6.894], [0.227, 6.577, 10.99], [10.171, 2.259, 15.528], [2.082, 4.79, 7.544], [4.171, 7.804, 8.502], [0.012, 1.104, 7.216], [2.485, 0.472, 10.348], [4.382, 6.175, 8.222], [0.307, 8.926, 6.224], [2.952, 1.602, 7.699], [8.684, 2.238, 12.537], [10.025, 8.013, 11.279], [3.57, 1.996, 15.124], [8.204, 5.663, 10.909], [5.263, 8.869, 7.866], [0.136, 2.976, 14.058], [0.563, 9.23, 11.55], [6.665, 4.502, 9.014], [5.211, 7.362, 11.216], [1.778, 2.903, 9.427], [0.81, 10.486, 6.328], [1.446, 0.092, 11.601], [8.231, 9.89, 6.461], [0.69, 4.41, 17.357], [8.003, 6.374, 12.423], [0.534, 1.393, 11.88], [2.42, 10.293, 12.857], [0.596, 0.721, 8.714], [7.073, 2.224, 12.49], [0.039, 4.039, 11.721], [3.448, 6.298, 5.853], [4.139, 8.991, 5.563], [8.983, 7.728, 12.462], [0.192, 7.191, 16.375], [6.693, 2.922, 11.086], [2.056, 1.378, 9.032], [5.069, 8.75, 12.244], [9.213, 8.448, 9.986], [6.41, 2.916, 13.792], [6.238, 6.982, 9.957], [2.872, 4.295, 12.8], [0.468, 5.044, 10.495], [5.296, 5.295, 14.306], [1.498, 8.148, 5.433], [10.365, 4.466, 9.021], [10.22, 2.64, 12.507], [6.758, 9.815, 5.802], [2.825, 8.132, 7.644], [5.771, 3.488, 9.91], [8.307, 6.558, 8.314], [2.994, 7.885, 6.036], [4.126, 8.124, 10.076], [7.15, 7.964, 14.908], [3.363, 4.95, 11.41], [8.932, 0.849, 6.853], [1.513, 7.525, 17.259], [9.318, 9.075, 5.535], [3.603, 5.219, 7.114], [0.397, 2.699, 7.105], [4.455, 2.186, 7.5], [5.073, 0.924, 6.663], [4.443, 4.108, 10.551], [2.082, 5.153, 10.437], [5.297, 2.321, 8.899], [10.45, 8.149, 7.643], [1.056, 3.74, 8.214], [3.596, 7.645, 14.693], [9.045, 8.014, 8.472], [8.076, 9.159, 7.894], [2.116, 5.513, 24.507], [2.555, 10.056, 16.575], [9.112, 5.512, 24.504], [3.886, 5.24, 17.229], [4.805, 10.103, 14.522], [3.995, 5.494, 20.429], [3.982, 1.431, 18.48], [7.331, 0.329, 20.386], [9.105, 2.703, 24.563], [2.11, 0.262, 24.513], [0.363, 1.554, 24.141], [0.367, 0.3, 22.558], [9.088, 2.844, 19.411], [9.118, 9.392, 23.044], [9.116, 0.264, 24.515], [0.362, 3.027, 22.755], [3.864, 6.802, 24.139], [7.718, 1.53, 18.628], [0.253, 1.722, 19.126], [5.613, 7.952, 24.566], [7.3, 5.592, 20.333], [5.609, 0.262, 24.5], [8.923, 8.196, 19.03], [7.371, 0.295, 22.557], [2.114, 4.14, 23.036], [9.131, 4.264, 20.94], [2.154, 4.457, 20.929], [2.157, 10.03, 20.696], [5.8, 2.718, 18.456], [5.447, 9.072, 16.752], [9.109, 4.138, 23.038], [7.35, 5.549, 22.557], [0.439, 5.482, 20.451], [4.1, 0.312, 20.313], [5.376, 6.589, 16.765], [5.607, 4.142, 23.04], [2.116, 2.704, 24.564], [9.254, 6.723, 20.347], [2.114, 7.954, 24.565], [10.25, 0.656, 15.457], [0.278, 9.262, 19.0], [7.391, 6.822, 18.649], [7.368, 8.273, 22.754], [8.963, 1.515, 20.9], [5.609, 5.51, 24.518], [9.016, 9.502, 20.828], [3.852, 0.293, 22.552], [2.93, 4.757, 15.501], [5.614, 9.384, 23.036], [5.606, 2.702, 24.564], [1.685, 7.038, 20.305], [3.865, 8.269, 22.746], [5.632, 9.684, 20.945], [3.859, 1.553, 24.133], [2.154, 8.355, 18.94], [3.861, 3.017, 22.739], [5.711, 1.65, 20.262], [7.363, 6.802, 24.141], [0.367, 8.273, 22.744], [0.368, 5.55, 22.552], [7.356, 3.022, 22.745], [0.185, 0.263, 20.402], [0.366, 6.806, 24.135], [2.115, 9.39, 23.038], [3.868, 5.546, 22.555], [5.624, 7.828, 18.442], [2.051, 4.865, 18.012], [5.645, 4.431, 21.024], [7.359, 1.556, 24.135], [9.119, 7.952, 24.567], [3.749, 6.792, 18.712], [4.447, 4.221, 18.898], [4.085, 6.332, 11.789], [5.607, 6.841, 20.368], [7.316, 4.039, 18.965], [4.201, 1.939, 12.475], [4.307, 3.656, 14.45], [4.582, 0.149, 12.496], [0.03, 5.51, 16.298], [5.948, 1.265, 16.776], [7.3, 9.413, 18.799], [0.439, 7.543, 14.827], [8.668, 2.651, 15.973], [6.445, 6.864, 12.444], [8.543, 5.413, 13.589], [4.249, 0.338, 16.631], [6.604, 0.668, 12.382], [0.567, 5.408, 13.94], [8.101, 0.407, 16.651], [0.707, 3.007, 16.559], [5.27, 3.775, 16.545], [1.272, 9.596, 14.764], [5.384, 7.758, 14.784], [4.006, 9.338, 18.903], [7.428, 4.431, 15.309], [9.426, 7.9, 17.082]]}, "structure_after_r2SCAN": {"cell_angstrom": [10.5, 10.5, 30.0], "elements": "Si Si O O O Si O Si Si O O Si O O Si O O O O O O Si O O Si Si Si Si O O O Si O O O O Si O Si O O O O O Si O O O Si O O Si O Si O O Si O O O Si O Si O O O O O Si O Si O O O O Hf O Hf O Hf O O Hf O Hf Hf O O Hf O O O Hf O Hf O Hf O O O Hf O Hf O Hf Hf O Hf O O O O O O O O O O O O Hf O O O O Hf Hf O O Hf O O O Hf Hf Hf O Hf O O Hf O O O O O O O U U O O O O O O O U O Ca Ca O O Ca U O Ca O", "tags": "011011000100011110110110101111011001110111111100100100111010000011000100212111112222122221121212211111221112212111212121221212121222212221112211111111111111111111111111", "positions_angstrom": [[5.265, 9.789, 6.489], [7.375, 5.896, 9.506], [10.401, 4.328, 18.508], [4.364, 3.748, 6.894], [0.232, 6.602, 10.903], [10.283, 2.177, 15.465], [2.082, 4.79, 7.544], [4.171, 7.804, 8.502], [0.012, 1.104, 7.216], [2.513, 0.439, 10.316], [4.382, 6.175, 8.222], [0.307, 8.926, 6.224], [2.952, 1.602, 7.699], [8.745, 2.168, 12.429], [10.02, 8.008, 11.27], [3.654, 1.92, 15.03], [8.214, 5.647, 10.888], [5.263, 8.869, 7.866], [0.192, 2.917, 13.998], [0.563, 9.226, 11.572], [6.665, 4.502, 9.014], [5.224, 7.337, 11.183], [1.781, 2.9, 9.427], [0.81, 10.486, 6.328], [1.467, 0.074, 11.57], [8.231, 9.89, 6.461], [0.896, 4.279, 17.218], [8.011, 6.337, 12.407], [0.604, 1.407, 11.811], [2.466, 10.284, 12.814], [0.596, 0.721, 8.714], [7.14, 2.149, 12.424], [0.074, 4.052, 11.708], [3.448, 6.298, 5.853], [4.139, 8.991, 5.563], [8.984, 7.689, 12.444], [0.383, 7.041, 16.204], [6.706, 2.925, 11.081], [2.056, 1.378, 9.032], [5.098, 8.707, 12.226], [9.21, 8.475, 9.983], [6.523, 2.744, 13.788], [6.242, 6.98, 9.924], [2.926, 4.235, 12.731], [0.473, 5.062, 10.478], [5.402, 5.146, 14.122], [1.498, 8.148, 5.433], [10.365, 4.466, 9.021], [10.263, 2.632, 12.45], [6.758, 9.815, 5.802], [2.825, 8.132, 7.644], [5.79, 3.48, 9.9], [8.307, 6.558, 8.314], [2.994, 7.885, 6.036], [4.133, 8.141, 10.073], [7.288, 8.21, 14.729], [3.38, 4.937, 11.352], [8.932, 0.849, 6.853], [1.702, 7.398, 17.084], [9.318, 9.075, 5.535], [3.603, 5.219, 7.114], [0.397, 2.699, 7.105], [4.455, 2.186, 7.5], [5.073, 0.924, 6.663], [4.45, 4.101, 10.498], [2.089, 5.166, 10.411], [5.297, 2.321, 8.899], [10.45, 8.149, 7.643], [1.056, 3.74, 8.214], [3.781, 7.503, 14.64], [9.045, 8.014, 8.472], [8.076, 9.159, 7.894], [2.287, 5.38, 24.306], [2.63, 9.969, 16.5], [9.282, 5.38, 24.302], [4.042, 5.236, 17.047], [4.816, 10.082, 14.371], [4.15, 5.418, 20.241], [4.047, 1.386, 18.372], [7.498, 0.201, 20.191], [9.276, 2.571, 24.362], [2.281, 0.13, 24.312], [0.534, 1.422, 23.94], [0.537, 0.168, 22.356], [9.244, 2.706, 19.207], [9.289, 9.259, 22.842], [9.287, 0.131, 24.314], [0.533, 2.894, 22.554], [4.035, 6.67, 23.938], [7.838, 1.41, 18.466], [0.406, 1.582, 18.922], [5.784, 7.82, 24.365], [7.483, 5.464, 20.147], [5.78, 0.13, 24.298], [9.114, 8.065, 18.841], [7.542, 0.163, 22.356], [2.285, 4.008, 22.835], [9.289, 4.136, 20.734], [2.338, 4.308, 20.735], [2.322, 9.882, 20.507], [5.928, 2.647, 18.362], [5.555, 9.042, 16.58], [9.28, 4.005, 22.836], [7.52, 5.416, 22.356], [0.64, 5.348, 20.255], [4.255, 0.21, 20.173], [5.639, 6.52, 16.579], [5.777, 4.01, 22.839], [2.287, 2.572, 24.363], [9.469, 6.598, 20.137], [2.284, 7.822, 24.364], [10.309, 0.575, 15.342], [0.457, 9.129, 18.812], [7.575, 6.712, 18.481], [7.539, 8.14, 22.553], [9.129, 1.389, 20.704], [5.78, 5.378, 24.317], [9.171, 9.374, 20.613], [4.022, 0.161, 22.351], [3.028, 4.694, 15.356], [5.785, 9.252, 22.835], [5.777, 2.57, 24.363], [1.917, 6.894, 20.108], [4.036, 8.137, 22.545], [5.799, 9.558, 20.733], [4.029, 1.421, 23.932], [2.338, 8.262, 18.758], [4.032, 2.884, 22.537], [5.864, 1.534, 20.101], [7.534, 6.67, 23.94], [0.537, 8.14, 22.543], [0.539, 5.418, 22.351], [7.527, 2.89, 22.544], [0.346, 0.137, 20.204], [0.537, 6.674, 23.934], [2.286, 9.258, 22.837], [4.039, 5.414, 22.354], [5.836, 7.755, 18.282], [2.235, 4.786, 17.887], [5.804, 4.31, 20.805], [7.53, 1.424, 23.934], [9.29, 7.82, 24.366], [3.942, 6.758, 18.504], [4.615, 4.193, 18.685], [4.09, 6.316, 11.745], [5.783, 6.736, 20.172], [7.48, 3.937, 18.755], [4.281, 1.898, 12.324], [4.45, 3.543, 14.342], [4.612, 0.104, 12.381], [0.241, 5.369, 16.154], [6.002, 1.214, 16.688], [7.478, 9.295, 18.572], [0.657, 7.388, 14.661], [8.82, 2.595, 15.997], [6.453, 6.858, 12.4], [8.42, 5.363, 13.58], [4.311, 0.28, 16.565], [6.632, 0.597, 12.258], [1.162, 5.218, 13.952], [8.142, 0.276, 16.482], [0.912, 2.87, 16.431], [5.379, 3.725, 16.367], [1.304, 9.51, 14.689], [5.556, 7.776, 14.649], [4.182, 9.3, 18.697], [7.548, 4.373, 15.337], [9.611, 7.742, 16.896]]}, "run_times": ["melt and quench of 2 cells with the learned potential PET-MAD, 64 runs (168 atoms): 3,967 to 7,503 s each on 4 vCPUs (AMD EPYC).", "r²SCAN relaxation, 128 runs (168 atoms): 435 to 2,648 s each on 16 vCPUs (AMD EPYC, Intel Xeon).", "HSE06 single point, 4 runs (168 atoms): 721 to 2,052 s each on 16 vCPUs (AMD EPYC, Intel Xeon)."]}